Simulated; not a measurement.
{"formula": "CoS", "space_group": "P4/m", "property": "effective masses", "method": {"name": "r²SCAN without spin–orbit coupling or phonons, as the bare bands' conductivity masses, averaged over each edge's carriers at 300 K", "program": "The DFT code and BoltzTraP2 26.3.1"}, "notes": ["A carrier's mass is the harmonic mean over directions.", "The distance to the next band is the least at one k-point, among the states within 0.1 eV of the edge.", "The moments are held in their order, which a real crystal may have lost at 300 K. Another order, even of nearly the same energy, can halve or double a heavy mass.", "The remaining notes are on the crystal's structure and ground state.", "r²SCAN's large moments can open a gap in a chalcogenide or pnictide of Fe, Co or Ni that is really a metal, as FeSe is, though a real gap may also be over twice as wide.", "r²SCAN can choose the wrong magnetic order, or give one to a crystal that really has none."], "caution": "Some of these results are doubtful; see the notes after them.", "structure": {"cell": {"a": 9.886, "c": 3.701}, "sites": [["Co", "4j", 0.0714, 0.3827, 0], ["Co", "4k", 0.1174, 0.714, 0.5], ["S", "4j", 0.1619, 0.59, 0], ["S", "4k", 0.1106, 0.2594, 0.5]], "relaxed_in": "r²SCAN", "starting_structure": "a calculated one from the Alexandria database"}, "values": {"electron_mass_mₑ": 9.6, "electron_masses_by_direction_mₑ": {"in the ab plane": 21, "along c": 4.6}, "electron_density_of_states_mass_mₑ": 9.3, "effective_density_of_conduction_states_at_300_K_per_cm3": 7.1e+20, "distance_to_the_next_conduction_band_of_its_spin_eV": 0.0, "hole_mass_mₑ": 14, "hole_masses_by_direction_mₑ": {"in the ab plane": 16, "along c": 11}, "hole_density_of_states_mass_mₑ": 15, "effective_density_of_valence_states_at_300_K_per_cm3": 1.5e+21, "distance_to_the_next_valence_band_of_its_spin_eV": 0.0}, "ground_state": {"method": "r²SCAN", "program": "dft", "energy_above_hull_meV_per_atom": 147, "magnetic_order": "antiferromagnetic"}, "notes_on_the_results": {"notes": ["The gap of these bands, 0.61 eV, is well under HSE06's, 2.54, but HSE06 can overstate the gaps of such compounds, so either may be the nearer.", "The magnetic cell is twice as large as the crystal's primitive cell. That folds the bands, so the next band can be the same one, brought from another wavevector.", "The remaining notes are on the crystal's structure and ground state.", "The crystal lies 147 meV per atom above another structure of this formula, one from our own calculations in space group F-43m.", "Another structure of this formula, one from the Materials Project in space group P6_3/mmc, lies 8 meV per atom below the crystal.", "In its magnetic order, a distortion shifts atoms by up to 0.04 Å, which is averaged out in the structure that is given."], "on_the_method": {"known_error": "We have no test on magnets or on bands as narrow as its electrons' and holes', whose masses depend strongly on the functional, and whose real carriers often hop as small polarons."}}, "run_times": {"this_property": ["r²SCAN single point with band energies, 8 runs (32 atoms, 81 k-points, spin-polarised): from 48 s (bands at 2 k-points) to 10 min (bands at 160 k-points) on 16 vCPUs, summing to 48 min.", "BoltzTraP2, band interpolation and Boltzmann transport (32 atoms, 34 bands, 239 irreducible k-points): 8 s on 4 vCPUs (AMD EPYC).", "Together these used 13 vCPU-hours."]}}